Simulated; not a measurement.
{"formula": "Zr3TaN2", "space_group": "Cmcm", "property": "plasma frequency and Fermi velocity", "method": {"name": "r²SCAN", "program": "The DFT code and BoltzTraP2 26.3.1", "known_error": "In our tests on 28 metals, its plasma frequencies missed the measured ones by 13% in the median and were mostly too high, most of all in the magnets Fe and FeSn, at 1.7 and 2.6 times the measured."}, "notes": ["BoltzTraP2 interpolated the bands from 490 irreducible k-points. The sums over the Fermi surface are at 300 K, without spin–orbit coupling. The plasma frequency is Drude's, unscreened. All electrons are taken to have one mean free path λ, which isn't calculated. Correlations that make electrons heavier are left out."], "structure": {"cell": {"a": 7.669, "b": 7.399, "c": 6.491}, "sites": [["Zr", "4c", 0, 0.2084, 0.25], ["Zr", "8e", 0.2932, 0, 0], ["Ta", "4c", 0, 0.8004, 0.25], ["N", "4a", 0, 0, 0], ["N", "4c", 0, 0.5115, 0.25]], "relaxed_in": "r²SCAN", "starting_structure": "a calculated one from the Alexandria database"}, "values": {"plasma_frequency_eV": 4.01, "rms_fermi_velocity_1e5_m_per_s": 5.08, "resistivity_times_mean_free_path_1e-16_ohm_m2": 16.0, "lowest_plasma_frequency_eV": 3.2, "highest_plasma_frequency_eV": 5.19, "resistivity_times_mean_free_path_along_best_axis_1e-16_ohm_m2": 9.55, "resistivity_times_mean_free_path_along_worst_axis_1e-16_ohm_m2": 24.8}, "ground_state": {"method": "r²SCAN", "program": "dft", "energy_above_hull_meV_per_atom": 83, "magnetic_order": "none"}, "notes_on_the_results": {"notes": ["The plasma frequency is 5.19 eV along c, 3.33 along b and 3.20 along a, with a root mean square of 4.01. On their own k-mesh, these sums have 0.37 states per eV and atom at the Fermi level.", "The resistivity times λ is 9.55 × 10⁻¹⁶ Ω m² along c, 23.8 along b and 24.8 along a, with a harmonic mean of 16.0."]}, "run_times": {"this_property": ["r²SCAN single point with band energies, 5 runs (12 atoms, 256 k-points): from 9 s (bands at 80 k-points) to 22 s (bands at 320 k-points) on 16 vCPUs (AMD EPYC), summing to 82 s.", "BoltzTraP2, band interpolation and Boltzmann transport, 3 runs (12 atoms, 8 bands): from 3 s (80 irreducible k-points) to 4 s (490 irreducible k-points) on 4 vCPUs (Intel Xeon), summing to 10 s.", "Together these used 23 vCPU-minutes."]}}